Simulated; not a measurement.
{"formula": "TlCu6S4", "space_group": "I4/mmm", "property": "surface energy and work function", "of": {"face": "(1 0 3)", "termination": "S, with Cu at 0.09 Å beneath it as cut"}, "method": {"name": "r²SCAN on a slab", "program": "dft", "known_error": "In our r²SCAN tests, work functions were 0.2 eV too low on average and up to 0.7 (37 faces of 16 crystals), and five elements' mean surface energies within 21% of measurement; compounds' are untested."}, "notes": ["The surface stress is rough: in our test on one face of a metal, it went from 0.8 to 1.9 N/m with the mesh and the thickness.", "The cut breaks 19.1 Cu–S (2.27 to 2.49 Å), 15.3 Cu–Cu (2.75 to 2.90 Å) and 7.6 Tl–S (3.39 Å) bonds per nm², for the two new faces together.", "The slab is bare and stoichiometric. A learned potential (PET-OMat) chose its cut and starting positions, from which r²SCAN relaxed it, with its middle held. A reconstruction may have been missed, and no other thickness was tried.", "The values leave out spin–orbit coupling."], "caution": "Some of these results are doubtful; see the notes after them.", "structure": {"cell": {"a": 3.893, "c": 24.2}, "sites": [["Tl", "2a", 0, 0, 0], ["Cu", "4d", 0, 0.5, 0.25], ["Cu", "8g", 0, 0.5, 0.13], ["S", "4e", 0, 0, 0.1944], ["S", "4e", 0, 0, 0.4183]], "relaxed_in": "r²SCAN", "starting_structure": "a calculated one from the Materials Project", "slab": {"atoms": 33, "thickness_A": 10.5, "surface_cell": {"a": 3.89, "b": 13.58, "gamma": 98.2}}}, "values": {"surface_energy_J_per_m2": 0.3, "work_function_eV": 4.96, "tensile_surface_stress_averaged_over_directions_N_per_m": 0.3, "outer_atoms_move_out_from_slab_middle_A": {"S": 0.07}}, "ground_state": {"method": "r²SCAN", "program": "dft", "energy_above_hull_meV_per_atom": 23, "magnetic_order": "none"}, "notes_on_the_results": {"notes": ["Relaxing forms new Cu–S bonds of 2.19 Å in place of severed ones.", "It moves Cu atoms by up to 2.1 Å, so the values are of a face that has rearranged, and may no longer end as it was cut.", "The atoms of so soft a crystal can stay where the learned potential left them, with forces under the limit, so the outer atoms' moves are unsure.", "Another cut of this face, which the learned potential puts about as low or lower, wasn't calculated to the end or failed a check.", "The remaining notes are on the crystal's structure and ground state.", "The ground state's Fermi level lies about 0.4 eV below a gap of about 1.0 eV, with 1 hole between them for every 11 atoms."]}, "run_times": {"this_property": ["The learned potential PET-OMat, first guess at the structure, which DFT may not use (11 atoms): 12 s on 4 vCPUs (Intel Xeon).", "The learned potential PET-OMat, screening and relaxations of candidate slabs, 4 runs (at most 112 atoms): from 99 s (1 face) to 14 min (14 faces) on 16 vCPUs, summing to 20 min.", "r²SCAN relaxation in a fixed cell, 5 runs (cell with vacuum): from 1.7 min (44 atoms, 30 k-points, 7 steps) to 3.7 min (66 atoms, 20 k-points, 7 steps) on 16 vCPUs, summing to 13 min.", "r²SCAN single point, 9 runs: from 29 s (11 atoms, 1,064 k-points) to 2.3 min (66 atoms, 42 k-points, cell with vacuum) on 16 vCPUs, summing to 11 min.", "Together these used 12 vCPU-hours.", "These runs were for 5 cuts of its faces together."]}}